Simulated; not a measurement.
{"formula": "Sc4GeTe4", "space_group": "C2/m", "property": "pair of antisites", "of": {"defect": "Ge and Te on each other's sites", "charge": 0}, "method": {"name": "r²SCAN+rVV10 supercell, relaxed in a fixed cell", "program": "dft", "known_error": "It wasn't checked against measurement; in our tests larger cells changed it by up to 0.52 eV, and may change it by more where the two atoms aren't neighbours or leave their sites."}, "notes": ["Two nearby atoms of unlike elements, from among Ge, Sc and Te, were exchanged in a supercell of 54 atoms that repeats every 10.7 Å, and all atoms were relaxed in the fixed cell.", "An element's sites are numbered in the order in which the structure lists them.", "The values leave out spin–orbit coupling."], "structure": {"cell": {"a": 13.596, "b": 4.059, "c": 10.013, "beta": 120.19}, "sites": [["Sc", "4i", 0.1911, 0, 0.2891], ["Sc", "4i", 0.4105, 0, 0.0923], ["Ge", "2a", 0, 0, 0], ["Te", "4i", 0.1949, 0, 0.799], ["Te", "4i", 0.3987, 0, 0.5968]], "relaxed_in": "r²SCAN+rVV10", "starting_structure": "a calculated one from the Alexandria database"}, "values": {"energy_to_exchange_two_nearby_atoms_eV": 1.11}, "ground_state": {"method": "r²SCAN+rVV10", "program": "dft", "energy_above_hull_meV_per_atom": 3, "magnetic_order": "none"}, "notes_on_the_results": {"notes": ["The cheapest pair that stays exchanged is Ge–Te1 (4.12 Å), whose exchange takes 1.11 eV.", "The mean distance to the atoms that were nearest to each site goes from 2.75 to 2.95 Å with Te on Ge's site (6 Sc) and from 2.96 to 2.75 Å with Ge on Te1's site (5 Sc).", "A learned potential (PET-OMat) gave DFT its first guesses, and found no other low minimum by pushing the atoms around this pair, leaving aside any in which it goes back. Also relaxed: Ge–Te1 (4.05 Å), 0.06 eV higher; Ge–Te2 (4.09 Å), 0.49 eV higher; Sc2–Te1 (5.00 Å), 4.41 eV higher; Sc2–Te1 (4.91 Å), 4.88 eV higher; Sc1–Te1 (4.86 Å), 4.88 eV higher; Sc1–Te1 (5.08 Å), 5.09 eV higher; Sc1–Te1 (4.93 Å), 5.17 eV higher. Part of that comparison is only on the relaxation's coarser k-points. Sc1–Te2 (2.95 Å), Sc1–Te2 (2.88 Å), Sc2–Te1 (2.93 Å), Sc2–Te1 (2.99 Å), Sc1–Te1 (2.95 Å) and Ge–Sc1 (2.75 Å) don't count, since on relaxing one of the two atoms goes back to its own site. Further pairs were relaxed only with that potential, which puts Sc2–Te2 (2.88 Å), Ge–Sc2 (2.75 Å), Sc1–Te2 (5.10 Å) and Ge–Sc1 (4.90 Å) higher, though it can misrank them, but can't rule out Sc1–Te2 (5.02 Å).", "The remaining notes are on the crystal's structure and ground state.", "Spin–orbit coupling takes the ground state's density of states at the Fermi level from 0.09 to 0.12 per eV per atom."]}, "run_times": {"this_property": ["The learned potential PET-OMat, relaxations of a supercell with an antisite pair, 2 runs (54 atoms): 44 s (11 defect positions) and 67 s (8 defect positions) on 16 vCPUs (AMD EPYC).", "r²SCAN+rVV10 relaxation in a fixed cell, 11 runs (54 atoms, 16 k-points): from 48 s (4 steps) to 3.2 min (33 steps) on 16 vCPUs, summing to 19 min.", "r²SCAN+rVV10 relaxation in a fixed cell, 6 runs (54 atoms, 16 k-points): from 5 s (4 steps) to 12 s (20 steps) on one H100 GPU, summing to 51 s.", "r²SCAN+rVV10 single point, 13 runs (54 atoms): from 5 s (16 k-points, spin-polarised) to 8 s (128 k-points) on one H100 GPU, summing to 78 s.", "r²SCAN+rVV10 single point, 11 runs (54 atoms): from 54 s to 5.1 min (both of those: 16 k-points, spin-polarised) on 16 vCPUs, summing to 29 min.", "r²SCAN+rVV10 single point, 7 runs (54 atoms, 16 k-points, spin-polarised): 4.9 to 11 min each on 4 vCPUs, summing to 55 min.", "r²SCAN+rVV10 single point (9 atoms, 96 k-points): 20 s on 4 vCPUs (Intel Xeon 6975P-C).", "r²SCAN+rVV10 single point (9 atoms, 768 k-points): 4 s on one H100 GPU.", "Together these used 17 vCPU-hours and 2.2 min of an H100.", "Its runs, timed or not, include those on the perfect crystal."]}}